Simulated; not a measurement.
{"formula": "Ba2YAlTe5", "space_group": "Cmc2_1", "property": "orbital make-up of the electronic states", "method": {"name": "r²SCAN+rVV10, with Löwdin's projections of the states", "program": "our DFT code", "known_error": "In our tests on 61 crystals, our DFT code and VASP agreed within 0.05 eV on a centre and 1 point on a share nine times in ten, but another choice of orbitals often changes a share by 10 to 60% of itself, and typically moves a centre by 0.1 eV, or by 0.3 for an early metal's d and 0.7 for a metal's p."}, "notes": ["Our DFT code projects the states on free atoms' orbitals, made orthogonal by Löwdin's method, and our own script averages over energy, so counts and shares are approximate.", "A shell's centre is the mean energy of the middle 80% of its filled states, over all its element's atoms, and its marks are the means around their 10% and 90% points. Its count includes its share of the bonds, so a formally empty shell has one too.", "Energies are from the valence-band top, and states are counted down to −17 eV. A shell may have gaps between its marks, so its centre is a mean and needn't be a level. Weight in a distant band can pull a mark far out, and the centre too.", "The shares of the highest filled and the lowest empty state are means over any states that are degenerate with them. Those within 0.3 eV can differ, since a flatter band nearby can outweigh that state.", "The rest of the states lies in shells that aren't named, such as most elements' outer s, or in no orbital, as between the atoms. Most metals' empty p shells aren't projected on, so their neighbours' counts and shares take in part of that weight.", "The empty d shell of Ba is projected on for the shares, and not for the counts.", "The d shells of Ba and Y are wide enough to take in part of the neighbours' states, so their weight in the filled states can be too high.", "These states are calculated without spin–orbit coupling, which would split Ba 5p and Te 5p.", "The remaining notes are on the crystal's structure and ground state.", "The gap in r²SCAN+rVV10 is typically 20 to 30% too narrow, by our tests.", "With spin–orbit coupling a gap in r²SCAN+rVV10 is usually too narrow, so it needn't be nearer the real one than the gap without."], "structure": {"cell": {"a": 4.471, "b": 20.104, "c": 14.213}, "sites": [["Ba", "4a", 0, 0.1215, 0], ["Ba", "4a", 0, 0.126, 0.3597], ["Y", "4a", 0, 0.2034, 0.6604], ["Al", "4a", 0, 0.4393, 0.2617], ["Te", "4a", 0, 0.0429, 0.6563], ["Te", "4a", 0, 0.2972, 0.0162], ["Te", "4a", 0, 0.3122, 0.3151], ["Te", "4a", 0, 0.3515, 0.6787], ["Te", "4a", 0, 0.5011, 0.4199]], "relaxed_in": "r²SCAN+rVV10", "starting_structure": "a calculated one from the Alexandria database"}, "values": {"filled_shells": {"Ba 5p": {"electrons_per_atom": 6.0, "centre_eV": -12.93, "lower_mark_eV": -13.1, "upper_mark_eV": -12.3}, "Y 4d": {"electrons_per_atom": 1.8, "centre_eV": null, "lower_mark_eV": null, "upper_mark_eV": -1.0}, "Al 3p": {"electrons_per_atom": 1.9, "centre_eV": null, "lower_mark_eV": null, "upper_mark_eV": -1.7}, "Te 5s": {"electrons_per_atom": 1.8, "centre_eV": -10.23, "lower_mark_eV": -11.3, "upper_mark_eV": -8.4}, "Te 5p": {"electrons_per_atom": 4.9, "centre_eV": -1.73, "lower_mark_eV": -3.5, "upper_mark_eV": -0.6}}, "shares_within_0.3_eV_of_the_valence_band_top_percent": {"Te 5p": 91, "Ba 5d": 3, "Y 4d": 3, "the rest": 2}, "shares_within_0.3_eV_of_the_conduction_band_bottom_percent": {"Y 4d": 27, "Ba 5d": 21, "Al 3p": 14, "Te 5p": 11, "Te 5s": 4, "the rest": 23}, "shares_of_the_highest_filled_state_percent": {"Te 5p": 94, "Ba 5d": 2, "Y 4d": 2, "the rest": 2}, "shares_of_the_lowest_empty_state_percent": {"Ba 5d": 38, "Y 4d": 37, "Al 3p": 6, "Te 5p": 6, "Te 5s": 1, "the rest": 12}}, "ground_state": {"method": "r²SCAN+rVV10", "program": "our DFT code", "energy_above_hull_meV_per_atom": 0, "magnetic_order": "none"}, "notes_on_the_results": {"notes": ["Part of Y 4d lies far down, among the s bands, which pull its lower mark down to −8.9 eV, and can pull its centre too, which comes out at −2.43 eV, so neither is given as a value.", "Part of Al 3p lies far down, among the s bands, which pull its lower mark down to −10.8 eV, and can pull its centre too, which comes out at −4.79 eV, so neither is given as a value.", "The highest energy at which Ba 5p holds most of the states is −12.69 eV, and the next band begins 1.20 eV above that."]}, "run_times": {"this_property": ["Our DFT code, r²SCAN+rVV10 single point with density of states, 2 runs (18 atoms, 108 k-points, 676-point k-mesh for the density of states): 3.5 to 3.9 min each on 16 vCPUs (AMD EPYC).", "Of these, the runs added for the analysis of the shells (methods run: r²SCAN+rVV10) used 57 vCPU-minutes.", "Of these, the runs added for the analysis of the band edges (methods run: r²SCAN+rVV10) used 63 vCPU-minutes.", "A calculation may also rest on runs that weren't added for it."]}}